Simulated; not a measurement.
{"formula": "CeV3(BO3)4", "space_group": "R32", "property": "Bader charges", "method": {"name": "r²SCAN+U (U = 1 eV on Ce and 1 eV on V), with Bader's analysis of the density", "program": "our DFT code", "known_error": "In our tests on over 100 crystals, our DFT code's and VASP's mean charges of an element differed by 0.01 e in the median, and by about 0.3 e at most, in perchlorates, where our DFT code's match a calculation with all the electrons."}, "notes": ["A Bader charge is not an oxidation state: in a salt it's usually smaller, and in an alloy it also counts how the atoms share the space.", "Our own script averages the atoms' charges, and gives any maximum of the density on a bond between two like atoms of a non-metal or metalloid to those atoms.", "The remaining notes are on the crystal's structure and ground state.", "In our tests on oxides, the gap in r²SCAN with a U missed measured ones by 0.5 eV on average, and was about as often too wide as too narrow.", "r²SCAN+U can choose the wrong magnetic order, or give one to a crystal that really has none."], "caution": "Some of these results are doubtful; see the notes after them.", "values": {"mean_charges_e": null}, "structure": {"cell": {"a": 9.636, "c": 7.657}, "sites": [["Ce", "3a", 0, 0, 0], ["V", "9d", 0.5536, 0, 0], ["B", "3b", 0, 0, 0.5], ["B", "9e", 0.444, 0, 0.5], ["O", "9e", 0.5877, 0, 0.5], ["O", "9e", 0.8565, 0, 0.5], ["O", "18f", 0.0269, 0.2164, 0.1864]], "relaxed_in": "r²SCAN+U (U = 1 eV on Ce and 1 eV on V)", "starting_structure": "a calculated one from the Alexandria database"}, "ground_state": {"method": "r²SCAN+U", "program": "our DFT code", "energy_above_hull_meV_per_atom": 19, "magnetic_order": "antiferromagnetic"}, "notes_on_the_results": {"notes": ["A run for this analysis departs from the ground state's: the energy differs by over 25 meV per atom. So one of the two isn't converged, or they are in different states. For that reason its figures, which follow, don't count as the crystal's values.", "Bader charges, in e, as each element's mean: Ce +2.27, V +2.03, B +2.42 and O −1.50.", "The atoms' regions have mean volumes, in Å³, of: Ce 17.3, V 8.1, B 1.5 and O 13.2."]}, "run_times": {"this_property": ["Our DFT code, r²SCAN+U single point with Bader charges (40 atoms, 108 k-points, spin-polarised): 6.5 min on 16 vCPUs (Intel Xeon)."]}}